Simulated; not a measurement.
{"formula": "Ti3Ge2", "space_group": "P4/mbm", "property": "relaxed structure and formation energy", "method": {"name": "r²SCAN", "program": "dft", "known_error": "On alloys and other crystals with few anions or none in our tests, it missed measured formation enthalpies by 0.05 eV per atom and volumes by 1.5% on average. Its competing phases and elements may have used one too. Put on one zero, their energies agreed within 0.13 meV per atom in nine of ten, but about one magnetic run in fifty ended in another state."}, "notes": ["A learned potential took the relaxation's first steps, and DFT finished it. No distortion of lower symmetry was looked for, except any that an order of spins or orbitals brings, so the crystal may be unstable against one.", "The hull is built from a list of measured and predicted phases of these elements, in the same method. Most of those were relaxed by a learned potential and then loosely by DFT, which in a few left the potential's cell as it was.", "In our tests the cohesive energies of 22 transition metals missed by 0.4 eV per atom on average, and a compound carries its elements' errors in proportion.", "The states at the Fermi level are averaged over about 0.1 eV.", "A label such as Ti1 counts that element's sites, in the structure's order.", "The formation energy is relative to ω-Ti (lower in r²SCAN than its usual form) and diamond Ge.", "Our list of phases has no other structure of this formula, so none was compared."], "caution": "Some of these results are doubtful; see the notes after them.", "structure": {"cell": {"a": 6.768, "c": 3.491}, "sites": [["Ti", "2a", 0, 0, 0], ["Ti", "4h", 0.1688, 0.6688, 0.5], ["Ge", "4g", 0.3667, 0.8667, 0]], "relaxed_in": "r²SCAN", "before_relaxation": {"source": "a calculated one from the Alexandria database", "space_group": "P4/mbm", "cell": {"a": 6.809, "c": 3.494}, "sites": [["Ti", "2a", 0, 0, 0], ["Ti", "4h", 0.1688, 0.6688, 0.5], ["Ge", "4g", 0.3663, 0.8663, 0]]}}, "values": {"formation_energy_eV_per_atom": -0.7, "energy_above_hull_meV_per_atom": 45, "cohesive_energy_eV_per_atom": 5.06, "band_gap_eV": 0.0, "states_at_fermi_level_per_eV_per_atom": 0.66, "unenhanced_sommerfeld_coefficient_mJ_per_K2_per_mol_of_atoms": 1.56, "density_g_per_cm3": 6.0, "volume_Å3_per_atom": 15.99, "magnetic_order": "antiferromagnetic", "kind_of_order_is_decided_in_this_method": false, "net_moment_μB_per_formula_unit": 0.0, "dimensions_of_bonding": 3, "is_polar": false, "nearest_neighbours_Å": {"Ge–Ge": 2.55, "Ti–Ge": 2.58}, "neighbours": {"Ti1": "4 Ge at 2.64 Å and 10 Ti (8 at 3.06 and 2 at 3.49 Å)", "Ti2": "6 Ge (2 at 2.58 and 4 at 2.70 Å) and 5 Ti (4 at 3.06 and 1 at 3.23 Å)", "Ge": "1 Ge at 2.55 Å and 8 Ti (2 at 2.58, 2 at 2.64 and 4 at 2.70 Å)"}, "lowest_mixture_of_other_formulas": [{"formula": "Ti5Ge3", "space_group": "P6_3/mcm", "share_of_atoms": 0.64, "formation_energy_eV_per_atom": -0.75, "structure_is_from": "the Materials Project"}, {"formula": "Ti5Ge4", "space_group": "Pnma", "share_of_atoms": 0.36, "formation_energy_eV_per_atom": -0.737, "structure_is_from": "the Materials Project"}], "energy_above_that_mixture_meV_per_atom": 45}, "notes_on_the_results": {"notes": ["The relaxed crystal is itself among the listed phases, one built by analogy with a form of Hf₃Ge₂.", "The magnetic order is undecided, since the lowest states are too close to rank with confidence. Only some starts reach its moments, and DFT often gives such a metal moments that the real one lacks, so this one's may not be real."]}, "run_times": {"relaxation_and_ground_state": ["The learned potential PET-MAD, first guess at the structure, which DFT may not use (10 atoms): 11 s on 4 vCPUs (AMD EPYC).", "r²SCAN single point, 15 runs: from 6 s (10 atoms, 72 k-points, spin-polarised) to 73 s (20 atoms, 288 k-points, spin-polarised) on 4 vCPUs, summing to 5.2 min.", "r²SCAN relaxation, 2 runs (10 atoms, 224 k-points): 12 s (6 steps) and 19 s (2 steps) on 4 vCPUs (Intel Xeon).", "r²SCAN single point with band energies (20 atoms, 288 k-points, bands at 88 k-points, spin-polarised): 41 s on 16 vCPUs (AMD EPYC).", "Together these used 34 vCPU-minutes."]}}